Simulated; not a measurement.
{"formula": "NaI3O8", "space_group": "P-4", "property": "point defect", "of": {"defect": "interstitial Na"}, "method": {"name": "HSE06 supercell at one k-point, with the atoms held where r²SCAN left them after a search in PBEsol, and corrected for its size", "program": "VASP 6.6.1, with our DFT code for the band gap and the permittivities, and pydefect 0.10.1 for the correction"}, "notes": ["Charges from +1 to −1 were calculated, in a supercell of 48 atoms whose images lie 10.0 Å apart. There, at one mean-value k-point, away from Γ, VASP relaxed seven defect structures with PBEsol, and then, with r²SCAN, the best at each charge that the defect held. A relaxation stops, often at its first step in the second functional, once it is predicted to gain under 4 meV more in the first or 8 meV in the second, and that gain is counted. One that runs out of steps may have up to 50 meV left. The size correction (after Kumagai and Oba) uses a static permittivity of 7.1 to 17.6 by axis.", "A charge more negative than 0 would be unusual for this defect, and isn't counted.", "Only its likeliest places were calculated, so a lower one may have been missed. Only the nearest neighbours are listed, so longer bonds may be left out.", "The remaining notes are on the crystal's structure and ground state.", "The gap in r²SCAN is typically 20 to 30% too narrow, by our tests."], "caution": "Some of these results are doubtful; see the notes after them.", "values": {"host_band_gap_eV": 4.65, "stable_charges": [1], "further_charges_may_be_stable": true, "transition_levels": []}, "structure": {"cell": {"a": 8.15, "c": 5.766}, "sites": [["Na", "1a", 0, 0, 0], ["Na", "1c", 0.5, 0.5, 0], ["I", "2g", 0, 0.5, 0.1059], ["I", "4h", 0.23, 0.2482, 0.613], ["O", "4h", 0.0133, 0.2257, 0.6583], ["O", "4h", 0.0891, 0.7343, 0.1412], ["O", "4h", 0.1675, 0.4472, 0.3017], ["O", "4h", 0.2682, 0.4272, 0.7873]], "relaxed_in": "r²SCAN", "starting_structure": "a calculated one from the Materials Project"}, "ground_state": {"method": "r²SCAN", "program": "our DFT code", "energy_above_hull_meV_per_atom": 0, "magnetic_order": "none"}, "notes_on_the_results": {"notes": ["VASP then ran HSE06 on three of the defect's structures and on the perfect cell, with the atoms held. Those are the states that were stable in r²SCAN or might become so, and the hybrid hasn't tested any other charge. The valence-band top is the perfect cell's highest level, moved by r²SCAN's step from its k-point to the true top, and the gap of 4.6 eV is HSE06's by our DFT code. These values leave out spin–orbit coupling, which narrows the ground state's gap by 0.09 eV.", "The study in r²SCAN has these doubts. At a charge of −1, but for the move of the conduction-band bottom to HSE06's, electrons are bound hardly more deeply than in the perfect crystal, if at all, and may lie on the host. So that charge isn't counted. Whether a charge more negative than +1 is stable isn't known, since that turns on an energy that this method can't give. The hybrid ran only on its structures, so a level beside a charge of −1 isn't settled here either.", "As the Fermi level rises through the gap, the defect's charge seems to go from +1 to −1. (+1/−1) isn't settled, and came out 2.97 eV above the valence-band top and 1.68 eV below the conduction-band bottom. It takes more than one electron at once (negative U), and there the charge 0 lies 0.75 eV higher.", "Counting from the valence-band top, the study from r²SCAN's energies, in the same gap, has (+1/−1) at 2.96 eV. Not all of that study's levels are settled.", "At a charge of +1, it has 5 O at 2.24 to 2.43 Å. At a charge of −1, it has 5 O at 2.22 to 2.37 Å, and one O atom has moved 1.2 Å towards it.", "At a charge of −1, HSE06 leaves a force of 0.8 eV/Å, net of any in the perfect cell, on an atom, so that state might gain up to some tenths of an eV by relaxing.", "At a charge of −1 the defect has more electrons than its kind usually holds. The extra electrons may be trapped on the host's atoms beside it, and no run shows whether they would be lower if trapped far away.", "HSE06 often makes so wide a gap too narrow, by a few tenths of an eV or, in the widest, by over 2 eV, so levels may lie further from one edge or both than is given, and one just inside the true gap may be missed."], "on_the_method": {"known_error": "This sort of defect wasn't checked systematically, but donors' levels deeper than 0.1 eV were 0.3 eV from measured ones on average, and anion vacancies' 0.5 eV."}}, "run_times": {"this_property": ["Our DFT code, r²SCAN single point (24 atoms, 24 k-points): 20 s on 4 vCPUs (Intel Xeon).", "Our DFT code, HSE06 single point with band energies (24 atoms, 16 k-points, bands at 2 k-points): 1.9 min on 16 vCPUs (AMD EPYC).", "Our DFT code, r²SCAN single point with band energies (24 atoms, 54 k-points, bands at 4 k-points): 25 s on 4 vCPUs (AMD EPYC).", "Our DFT code, r²SCAN DFPT Γ-point phonons, permittivity and Born charges with their ground state (24 atoms, 24 k-points, 96-point k-mesh for the field's response in a reduced basis): 22 min on 16 vCPUs (Intel Xeon).", "pydefect, finite-size charge corrections, 9 runs: 1 to 4 s each on 4 vCPUs, summing to 20 s.", "Its runs, timed or not, include those on the perfect crystal, and the semilocal search for the defect's structures."]}}